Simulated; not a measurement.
{"formula": "Rb3Pu3SnSe8", "space_group": "R-3m", "property": "plasma frequency and Fermi velocity", "method": {"name": "r²SCAN+rVV10", "program": "The DFT code and BoltzTraP2 26.3.1", "known_error": "In our tests on 28 metals, its plasma frequencies missed the measured ones by 13% in the median and were mostly too high, most of all in the magnets Fe and FeSn, at 1.7 and 2.6 times the measured."}, "notes": ["BoltzTraP2 interpolated the bands from 146 irreducible k-points. The sums over the Fermi surface are at 300 K, without spin–orbit coupling. The plasma frequency is Drude's, unscreened. All electrons are taken to have one mean free path λ, which isn't calculated. Correlations that make electrons heavier are left out.", "In reality an actinide's 5f bands are much changed by spin–orbit coupling and by correlation, which are left out, so these figures are only a rough guide wherever those bands reach the Fermi level.", "These are the figures of the magnetic order that is given, and can change much with that order.", "The remaining notes are on the crystal's structure and ground state.", "A partly filled 5f shell has several states in r²SCAN, and a calculation can end in one that is up to 0.1 eV per atom above the lowest, with another gap and another ranking of the magnetic orders.", "r²SCAN puts the filled 5f levels of plutonium too high and the empty ones too low, which can close a gap, and then makes its magnetic order unreliable.", "r²SCAN+rVV10 can give a metal moments that are too large, or that the real one lacks, and can choose the wrong order."], "caution": "The crystal's structure or ground state is in some doubt; see the notes after the results.", "structure": {"cell": {"a": 8.437, "c": 23.968}, "sites": [["Rb", "9d", 0.5, 0, 0.5], ["Pu", "9e", 0.5, 0, 0], ["Sn", "3a", 0, 0, 0], ["Se", "6c", 0, 0, 0.2668], ["Se", "18h", 0.1726, 0.8274, 0.6031]], "relaxed_in": "r²SCAN+rVV10", "starting_structure": "a calculated one from the Alexandria database"}, "values": {"plasma_frequency_eV": 1.1, "rms_fermi_velocity_1e5_m_per_s": 1.38, "resistivity_times_mean_free_path_1e-16_ohm_m2": 147, "lowest_plasma_frequency_eV": 0.23, "highest_plasma_frequency_eV": 1.34, "resistivity_times_mean_free_path_along_best_axis_1e-16_ohm_m2": 101, "resistivity_times_mean_free_path_along_worst_axis_1e-16_ohm_m2": null, "spin_polarisation_of_current_percent": -53}, "ground_state": {"method": "r²SCAN+rVV10", "program": "dft", "energy_above_hull_meV_per_atom": 33, "magnetic_order": "ferromagnetic", "kind_of_order_is_decided_in_this_method": false}, "notes_on_the_results": {"notes": ["The plasma frequency is 1.34 eV in the ab plane and 0.23 along c, with a root mean square of 1.10.", "The resistivity times λ is 101 × 10⁻¹⁶ Ω m² in the ab plane and 1600 along c, with a harmonic mean of 147. A product of over 999 isn't given as a value, since it is only rough, and the k-mesh's noise can make it far too low.", "The mean plasma frequency is 0.53 eV for the majority spin and 0.96 eV for the minority spin, which add in squares. In these sums the two spins have 0.75 and 0.04 states per eV and atom, with root-mean-square velocities of 0.69 and 5.28 × 10⁵ m/s. With one relaxation time, the current's spin polarisation is 53%, in favour of the minority spin.", "The remaining notes are on the crystal's structure and ground state.", "The ground state's moments on plutonium are the spins alone, without the orbital moments that spin–orbit coupling brings. The real moments on plutonium, and their order, may be quite different, or they may vanish.", "The magnetic order is undecided, since the lowest states are too close to rank with confidence.", "Spin–orbit coupling takes the ground state's density of states at the Fermi level from 0.55 to 0.66 per eV per atom."]}, "run_times": {"this_property": ["r²SCAN+rVV10 single point with band energies, 5 runs (15 atoms, 6×6×6 k-mesh, spin-polarised): from 2.0 min (bands at 28 k-points) to 7.2 min (bands at 320 k-points) on 16 vCPUs (Intel Xeon), summing to 21 min.", "BoltzTraP2, band interpolation and Boltzmann transport, 3 runs (15 atoms, 6 bands): from 2 s (28 irreducible k-points) to 2 s (146 irreducible k-points) on 4 vCPUs (Intel Xeon), summing to 6 s.", "Together these used 5.5 vCPU-hours."]}}